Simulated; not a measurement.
{"formula": "CrVTe4", "space_group": "C2/m", "property": "band gap", "method": {"name": "HSE06, without phonons or spin–orbit coupling", "program": "dft", "known_error": "In our tests HSE06 left no gap in two magnets that are measured to have one of about 1 eV or more."}, "notes": ["The calculation keeps the crystal's symmetry, so it could miss a gap that needs orbitals or charges to order, or atoms to pair.", "The remaining notes are on the crystal's structure and ground state.", "r²SCAN+rVV10 can give a metal moments that are too large, or that the real one lacks, and can choose the wrong order."], "structure": {"cell": {"a": 14.235, "b": 3.72, "c": 6.675, "beta": 118.46}, "sites": [["Cr", "2a", 0, 0, 0], ["V", "2d", 0, 0.5, 0.5], ["Te", "4i", 0.1275, 0, 0.4582], ["Te", "4i", 0.3729, 0, 0.0402]], "relaxed_in": "r²SCAN+rVV10", "starting_structure": "a calculated one from the Alexandria database"}, "values": {"band_gap_eV": 0.0}, "ground_state": {"method": "r²SCAN+rVV10", "program": "dft", "energy_above_hull_meV_per_atom": 64, "band_gap_eV": 0.0, "band_gap_with_spin_orbit_eV": 0.0, "magnetic_order": "ferromagnetic"}, "notes_on_the_results": {"notes": ["Neither spin has a gap at the Fermi level in HSE06."]}, "run_times": {"this_property": ["HSE06 single point with band energies, 2 runs (6 atoms, 108 k-points, bands at 12 k-points, spin-polarised): 63 to 66 s each on 16 vCPUs (AMD EPYC).", "PBEsol+U single point, 6 runs (6 atoms, 16 k-points, spin-polarised): 6 to 8 s each on 4 vCPUs (AMD EPYC), summing to 43 s.", "PBEsol+U search for the lowest filling of the orbitals (6 atoms, 16 k-points, spin-polarised, light settings): 74 s on 4 vCPUs (AMD EPYC).", "Together these used 42 vCPU-minutes."]}}